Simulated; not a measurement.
{"formula": "Ca2Cu9Zn3", "space_group": "C222", "property": "orbital make-up of the electronic states", "method": {"name": "r²SCAN, with Löwdin's projections of the states", "program": "our DFT code", "known_error": "In our tests on 61 crystals, our DFT code and VASP agreed within 0.05 eV on a centre and 1 point on a share nine times in ten, but another choice of orbitals often changes a share by 10 to 60% of itself, and typically moves a centre by 0.1 eV, or by 0.3 for an early metal's d and 0.7 for a metal's p."}, "notes": ["Our DFT code projects the states on free atoms' orbitals, made orthogonal by Löwdin's method, and our own script averages over energy, so counts and shares are approximate.", "A shell's centre is the mean energy of the middle 80% of its filled states, over all its element's atoms, and its marks are the means around their 10% and 90% points. Its count includes its share of the bonds, so a formally empty shell has one too.", "In our tests against measurement (in arXiv:1505.05245 and arXiv:2007.11150), r²SCAN put the d states of Zn and Cd 1.6 to 3.2 eV too high.", "Energies are from the Fermi level, and states are counted down to −12 eV, or −17 for Zn 3d. A shell may have gaps between its marks, so its centre is a mean and needn't be a level. Weight in a distant band can pull a mark far out, and the centre too.", "Densities of states are of both spins, and are converged to about 5%, except beside narrow peaks and in dips. Those at the Fermi level are averaged over about 0.1 eV, so beside a steep edge they take in its tail.", "The empty d shell of Ca is projected on for the shares, and not for the counts.", "The d shell of Ca is wide enough to take in part of the neighbours' states, so its weight at the Fermi level can be too high."], "caution": "Some of these results are doubtful; see the notes after them.", "values": {"filled_shells": {"Cu 3d": {"electrons_per_atom": 9.8, "centre_eV": -3.09, "lower_mark_eV": -4.1, "upper_mark_eV": -2.1}, "Zn 3d": {"electrons_per_atom": 10.0, "centre_eV": -7.48, "lower_mark_eV": -7.9, "upper_mark_eV": -7.1}}, "states_at_the_fermi_level_per_eV_per_atom": 0.36, "mean_states_per_eV_per_atom_in_ranges_from_the_fermi_level": {"−1.5 to 0 eV": 0.33, "−0.3 to 0 eV": 0.34, "0 to 0.3 eV": 0.34, "0 to 1.5 eV": 0.35}, "shares_at_the_fermi_level_percent": {"Ca 3d": 24, "Cu 3d": 15, "Zn 3d": 1, "the rest": 60}, "states_at_the_fermi_level_per_eV_per_atom_of_its_element": {"Ca 3d": 0.59, "Cu 3d": 0.084, "Zn 3d": 0.011}}, "structure": {"cell": {"a": 4.934, "b": 9.037, "c": 9.05}, "sites": [["Ca", "4k", 0.25, 0.25, 0.2487], ["Cu", "2a", 0, 0, 0], ["Cu", "4k", 0.25, 0.25, 0.5597], ["Cu", "4k", 0.25, 0.25, 0.9415], ["Cu", "8l", 0.2475, 0.0595, 0.752], ["Zn", "2b", 0, 0.5, 0], ["Zn", "2c", 0.5, 0, 0.5], ["Zn", "2d", 0, 0, 0.5]], "relaxed_in": "r²SCAN", "starting_structure": "a guess, made by putting other elements into another crystal's structure, and relaxing or resizing it with learned potentials"}, "ground_state": {"method": "r²SCAN", "program": "our DFT code", "energy_above_hull_meV_per_atom": 51, "magnetic_order": "none"}, "notes_on_the_results": {"notes": ["Within 1.5 eV of the Fermi level the density of states, per eV and atom and averaged over about 0.1 eV, is highest (0.42) at +0.80 eV. Within 1.5 eV of the Fermi level it is lowest (0.25) at +1.35 eV.", "The rest of the states lies in shells that aren't named, such as most elements' outer s, or in no orbital, as between the atoms. At the Fermi level it is so large that the named shells are a poor description. Most metals' empty p shells aren't projected on, so their neighbours' counts and shares take in part of that weight."]}, "run_times": {"this_property": ["Our DFT code, r²SCAN single point with density of states, 2 runs (14 atoms, 256 k-points, 1,800-point k-mesh for the density of states): 74 s to 2.1 min each on 16 vCPUs (AMD EPYC).", "Of these, the runs added for the analysis of the shells (methods run: r²SCAN) used 20 vCPU-minutes.", "Of these, the runs added for the analysis of the Fermi level (methods run: r²SCAN) used 33 vCPU-minutes.", "A calculation may also rest on runs that weren't added for it."]}}